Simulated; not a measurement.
{"formula": "Tl2Cu2PaS4", "space_group": "C2/m", "property": "magnetic ground state among collinear orders", "method": {"name": "r²SCAN", "program": "dft", "known_error": "On compounds of Ce, Yb and the actinides in our tests, it told rightly whether a magnet has a net moment or is an antiferromagnet in 29 of 41, and gave moments to 30 of 43 that have no magnetic order. Its competing phases and elements may have used any of our builds. Put on one zero, their energies agreed within 0.13 meV per atom in nine of ten, but about one magnetic run in fifty ended in another state."}, "notes": ["The moments are spins alone, and a site's is that within a sphere whose radius is about 0.4 of its atom's shortest bond.", "The values with spin–orbit coupling rest on a further run, with no atom moved and the spins started along c. All the others leave it out.", "The polarisation is averaged over about 0.1 eV.", "Few compounds of Pa have been made, so a missing competing phase is likelier than usual.", "A partly filled 5f shell has several states in r²SCAN, and a calculation can end in one that is up to 0.1 eV per atom above the lowest, with another gap and another ranking of the magnetic orders.", "The moments on protactinium are the spins alone, without the orbital moment, which opposes the spin and is usually as large or larger. The real moments on protactinium, and their order, may be quite different, or they may vanish.", "r²SCAN can give a metal moments that are too large, or that the real one lacks, and can choose the wrong order."], "caution": "Some of these results are doubtful; see the notes after them.", "structure": {"cell": {"a": 14.324, "b": 3.868, "c": 7.807, "beta": 108.84}, "sites": [["Tl", "4i", 0.139, 0, 0.5708], ["Cu", "4i", 0.3181, 0, 0.0157], ["Pa", "2a", 0, 0, 0], ["S", "4i", 0.1981, 0, 0.1665], ["S", "4i", 0.4735, 0, 0.2302]], "relaxed_in": "r²SCAN", "starting_structure": "a calculated one from the Alexandria database"}, "values": {"magnetic_order": "ferromagnetic", "kind_of_order_is_decided_in_this_method": false, "net_moment_μB_per_formula_unit": 0.99, "magnetisation_T": 0.056, "site_moments_μB": {"Pa": 0.71}, "spin_polarisation_at_fermi_level_percent": 78, "with_spin_orbit": {"sizes_of_spin_moments_μB": {"Pa": 0.62}, "net_spin_moment_μB_per_formula_unit": 0.86}, "without_it_on_the_same_k_points": {"sizes_of_spin_moments_μB": {"Pa": 0.72}, "net_spin_moment_μB_per_formula_unit": 1.0}, "list_of_orders": [{"order": "parallel spins", "energy_meV_per_magnetic_atom": 0}, {"order": "spins opposed in none of the Pa–Pa pairs at 3.87 Å, all at 7.42 Å and none at 7.81 Å", "energy_meV_per_magnetic_atom": 1.1}, {"order": "spins opposed in none of the Pa–Pa pairs at 3.87 Å, all at 7.42 Å and all at 7.81 Å", "energy_meV_per_magnetic_atom": 1.2}, {"order": "spins opposed in none of the Pa–Pa pairs at 3.87 Å, none at 7.42 Å and all at 7.81 Å", "energy_meV_per_magnetic_atom": 2.0}, {"order": "spins opposed in all of the Pa–Pa pairs at 3.87 Å, half at 7.42 Å and all at 7.81 Å", "energy_meV_per_magnetic_atom": 53}]}, "ground_state": {"method": "r²SCAN", "program": "dft", "energy_above_hull_meV_per_atom": 0}, "notes_on_the_results": {"notes": ["By their coarse meshes of k-points, the list's energies can be several meV off.", "The magnetic order is undecided, since the lowest states are too close to rank with confidence. One of them has opposed spins and no net moment, and the values are for another.", "This is the lowest state found from eight collinear starts. The list's distances and energies, per Pa, are from rougher runs with fewer k-points, on the structure relaxed from parallel spins. With the two compared states relaxed and with the full k-points, the best other state lies 0.9 meV per Pa higher. The list leaves out further states, from +44 up.", "The minority spin has a gap of 1.27 eV, with the Fermi level within 0.05 eV of its upper edge. r²SCAN puts the filled 5f levels of protactinium too high and the empty ones too low, which can close a gap, and then makes its magnetic order and spin polarisation unreliable.", "Spin–orbit coupling takes the ground state's density of states at the Fermi level from 0.18 to 0.31 per eV per atom."]}}